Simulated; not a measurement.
{"formula": "Ba6RhPt", "space_group": "R-3", "property": "magnetic moments under pressure", "method": {"name": "r²SCAN, from cells of slightly less and more volume with the shape and atoms relaxed, at 0 K", "program": "dft", "known_error": "In our tests of r²SCAN on three strongly magnetic metals, the net moment's fall with pressure was within 12% of the measured one in two of them, but three times too small in YFe₂, and in 29 crystals whose d ln m/d ln V was 1 or more, another meta-GGA found no magnetic order in half, and typically differed by a factor of two in the rest."}, "notes": ["The values leave out spin–orbit coupling.", "The remaining notes are on the crystal's structure and ground state.", "r²SCAN can give a metal moments that are too large, or that the real one lacks, and can choose the wrong order."], "caution": "The crystal's structure or ground state is in some doubt; see the notes after the results.", "values": {"log_moment_slope_with_log_volume": -2.22, "hydrostatic_bulk_modulus_GPa": 13.7}, "structure": {"cell": {"a": 7.757, "c": 22.267}, "sites": [["Ba", "18f", 0.0039, 0.352, 0.7488], ["Rh", "3a", 0, 0, 0], ["Pt", "3b", 0, 0, 0.5]], "relaxed_in": "r²SCAN", "starting_structure": "a calculated one from the Alexandria database"}, "ground_state": {"method": "r²SCAN", "program": "dft", "energy_above_hull_meV_per_atom": 28, "magnetic_order": "ferromagnetic", "kind_of_order_is_decided_in_this_method": false}, "notes_on_the_results": {"notes": ["With 2% less and more volume (steps of 0.02 in ln V), and the shape and atoms relaxed, in the same magnetic order, the pressure changes by +0.28 and −0.27 GPa, which is a bulk modulus of 13.7 GPa. Each 1% of volume changes a by 0.39% and c by 0.22%.", "The integral of the spin density's size, which is 0.23 μB per atom, changes by +4.25% when squeezed and by −4.63% when stretched, so d ln m/d ln V is −2.22. The net moment changes by +0.056 and −0.061 μB per formula unit.", "The remaining notes are on the crystal's structure and ground state.", "The magnetic order is undecided, since a rougher run with opposed spins, which are slight within the atomic spheres, ended near or below parallel spins and wasn't followed up."]}, "run_times": {"this_property": ["r²SCAN relaxation in a fixed cell, 7 runs (8 atoms, 245 k-points, spin-polarised): from 24 s (1 step) to 2.1 min (3 steps) on 16 vCPUs, summing to 6.2 min."]}}